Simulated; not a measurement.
{"formula": "Ba2InMoO6", "space_group": "I4/mmm", "property": "band gap and magnetic moments under pressure", "method": {"name": "r²SCAN+U (U = 2.7 eV on Mo), from cells of slightly less and more volume with the shape and atoms relaxed, at 0 K", "program": "dft", "known_error": "In our tests of r²SCAN on nine mostly stiff crystals without moments, the gap's dE/d ln V was on average 1.0 eV from the measured one and its dE/dP 7 meV per GPa, though a soft crystal's error per GPa can be many times that, and those tests say nothing of a magnet's slopes."}, "notes": ["The remaining notes are on the crystal's structure and ground state.", "The gap in r²SCAN+U may be too narrow, but a U on Mo or W can also open a gap in a crystal that is really a metal.", "r²SCAN+U can choose the wrong magnetic order, or give one to a crystal that really has none.", "A U can give moments to a compound with one d electron that really has none, as it does the metal SrVO₃, and VO₂, whose ions really pair."], "structure": {"cell": {"a": 5.887, "c": 8.165}, "sites": [["Ba", "4d", 0, 0.5, 0.25], ["In", "2a", 0, 0, 0], ["Mo", "2b", 0, 0, 0.5], ["O", "4e", 0, 0, 0.2667], ["O", "8h", 0.2579, 0.2579, 0]], "relaxed_in": "r²SCAN+U (U = 2.7 eV on Mo)", "starting_structure": "a calculated one from the Alexandria database"}, "values": {"gap_slope_with_pressure_meV_per_GPa": -7.3, "gap_slope_with_log_volume_eV": 1.13, "least_direct_gap_slope_with_log_volume_eV": 1.12, "log_moment_slope_with_log_volume": 0.35, "hydrostatic_bulk_modulus_GPa": 155}, "ground_state": {"method": "r²SCAN+U", "program": "dft", "energy_above_hull_meV_per_atom": 0, "band_gap_eV": 1.16, "magnetic_order": "antiferromagnetic"}, "notes_on_the_results": {"notes": ["With 2% less and more volume (steps of 0.02 in ln V), and the shape and atoms relaxed, in the same magnetic order, the pressure changes by +3.25 and −2.94 GPa, which is a bulk modulus of 155 GPa. Each 1% of volume changes a by 0.33% and c by 0.33%.", "The r²SCAN+U gap changes by −22 meV when squeezed and by +23 meV when stretched, so dE/d ln V is 1.13 eV and dE/dP is −7.3 meV per GPa.", "The least direct gap changes by −22 meV when squeezed and by +22 meV when stretched, so its dE/d ln V is 1.12 eV and its dE/dP is −7.2 meV per GPa.", "The integral of the spin density's size, which is 0.12 μB per atom, changes by −0.69% when squeezed and by +0.72% when stretched, so d ln m/d ln V is 0.35."]}, "run_times": {"this_property": ["r²SCAN+U relaxation in a fixed cell, 6 runs (20 atoms, 150 k-points, spin-polarised): from 17 s (1 step) to 29 s (4 steps) on 16 vCPUs (AMD EPYC), summing to 2.4 min.", "r²SCAN+U single point with band energies, 3 runs (20 atoms, 150 k-points, bands at 41 k-points, spin-polarised): 17 to 27 s each on 16 vCPUs (AMD EPYC), summing to 69 s.", "Together these used 56 vCPU-minutes."]}}